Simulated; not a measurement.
{"formula": "MgHg2Se2S", "space_group": "Cmc2_1", "property": "Seebeck coefficient against doping and temperature", "of": {"carriers": "electrons"}, "method": {"name": "Boltzmann equation at a constant relaxation time, on r²SCAN's bands with spin–orbit coupling and without rVV10", "program": "The DFT code and BoltzTraP2 26.3.1", "known_error": "In our tests on 18 doped crystals with gaps under 1 eV in r²SCAN, it missed 76 measured coefficients by 24 μV/K in the median, and nine in ten by under 100."}, "notes": ["BoltzTraP2 interpolated the bands from 122 k-points that symmetry leaves distinct, and misses further points near the edges by about 1 meV.", "Each mass is that of one parabolic band with as many electrons and the same conductivity or Seebeck coefficient. Those are of the electrons alone, and count the undoped crystal's own among them.", "The values without an axis are for grains of all orientations side by side.", "While one sign of carrier conducts, the coefficient depends on how the relaxation time changes with energy, and not on its length. The second set of values has scattering in proportion to the density of states, which in doped crystals missed measurements by more, nearly always falling short, and sometimes had the wrong sign.", "The highest power factor is sought among the dopings of 10¹⁷ to 10²¹ per cm³ that give the coefficient the carriers' own sign, and leave the Fermi level within 0.5 eV of the gap.", "Doping only moves the Fermi level in the static crystal's bands, which is crude at 10²¹ per cm³. Phonon drag and polarons are left out, and whether the crystal can be so doped or so heated isn't calculated.", "The remaining notes are on the crystal's structure and ground state.", "Without spin–orbit coupling, a narrow gap in r²SCAN+rVV10 of a compound of Sb, Te, Hg or Tl can be too wide as well as too narrow."], "caution": "Some of these results are doubtful; see the notes after them.", "structure": {"cell": {"a": 12.689, "b": 7.304, "c": 6.915}, "sites": [["Mg", "4a", 0, 0.1529, 0], ["Hg", "8b", 0.1619, 0.3232, 0.4789], ["Se", "8b", 0.1591, 0.3288, 0.8652], ["S", "4a", 0, 0.1498, 0.3524]], "relaxed_in": "r²SCAN+rVV10", "starting_structure": "a calculated one from the Alexandria database"}, "values": {"net_doping_per_cm3": [1e+18, 1e+19, 1e+20, 1e+21], "seebeck_coefficient_microvolt_per_K": {"300 K": [-214, -74, -23, null], "600 K": [-307, -136, -45, null], "900 K": [-353, -184, -67, null]}, "seebeck_coefficient_with_scattering_by_density_of_states_microvolt_per_K": {"300 K": [-161, -37, -3, null], "600 K": [-244, -80, -7, null], "900 K": [-292, -118, -14, null]}, "seebeck_coefficient_by_axis_microvolt_per_K": {"a": {"300 K": [-214, -73, -22, null], "600 K": [-306, -134, -44, null], "900 K": [-351, -183, -66, null]}, "b": {"300 K": [-214, -74, -22, null], "600 K": [-306, -135, -45, null], "900 K": [-352, -184, -67, null]}, "c": {"300 K": [-215, -75, -23, null], "600 K": [-308, -137, -46, null], "900 K": [-355, -186, -69, null]}}, "conductivity_over_relaxation_time_1e18_per_ohm_m_s": {"300 K": [0.23, 2.0, 12, null], "600 K": [0.21, 1.9, 12, null], "900 K": [0.2, 1.7, 12, null]}, "conductivity_over_relaxation_time_by_axis_1e18_per_ohm_m_s": {"a": {"300 K": [0.25, 2.1, 13, null], "600 K": [0.22, 2.0, 12, null], "900 K": [0.21, 1.8, 12, null]}, "b": {"300 K": [0.23, 2.0, 12, null], "600 K": [0.2, 1.8, 12, null], "900 K": [0.2, 1.7, 11, null]}, "c": {"300 K": [0.22, 1.9, 12, null], "600 K": [0.2, 1.8, 12, null], "900 K": [0.19, 1.7, 12, null]}}, "undoped_seebeck_coefficient_microvolt_per_K": {"600 K": -527, "900 K": -356}, "undoped_seebeck_coefficient_with_scattering_by_density_of_states_microvolt_per_K": {"600 K": -625, "900 K": -406}, "undoped_seebeck_coefficient_by_axis_microvolt_per_K": {"a": {"600 K": -505, "900 K": -356}, "b": {"600 K": -522, "900 K": -348}, "c": {"600 K": -557, "900 K": -364}}, "undoped_conductivity_over_relaxation_time_1e18_per_ohm_m_s": {"600 K": 0.0025, "900 K": 0.056}, "undoped_conductivity_over_relaxation_time_by_axis_1e18_per_ohm_m_s": {"a": {"600 K": 0.0027, "900 K": 0.059}, "b": {"600 K": 0.0025, "900 K": 0.055}, "c": {"600 K": 0.0024, "900 K": 0.054}}, "undoped_carriers_of_each_sign_per_cm3": {"600 K": 1.1e+16, "900 K": 2.7e+17}, "fermi_level_above_the_conduction_band_bottom_eV": {"300 K": [0.01, 0.14, 0.48, null], "600 K": [-0.05, 0.11, 0.47, null], "900 K": [-0.13, 0.08, 0.46, null]}, "conductivity_mass_in_electron_masses": {"300 K": [0.12, 0.14, 0.23, null], "600 K": [0.13, 0.15, 0.23, null], "900 K": [0.15, 0.16, 0.24, null]}, "seebeck_mass_in_electron_masses": {"300 K": [0.11, 0.12, 0.16, null], "600 K": [0.12, 0.12, 0.16, null], "900 K": [0.12, 0.13, 0.17, null]}, "highest_power_factor_over_relaxation_time_1e10_W_per_m_K2_s": {"300 K": 1.3, "600 K": 3.5, "900 K": 6.3}, "doping_at_that_power_factor_per_cm3": {"300 K": 3e+18, "600 K": 1e+19, "900 K": 2e+19}, "seebeck_coefficient_at_that_power_factor_microvolt_per_K": {"300 K": -136, "600 K": -133, "900 K": -133}, "gap_of_these_bands_eV": 0.76}, "ground_state": {"method": "r²SCAN+rVV10", "program": "dft", "energy_above_hull_meV_per_atom": 85, "magnetic_order": "none"}, "notes_on_the_results": {"notes": ["The undoped crystal's own electrons and holes change the coefficient by 10 μV/K or more up to 10¹⁸ per cm³ at 900 K, and the second set's often at heavier doping and lower temperature too. Those values hang on the gap, and on giving electrons and holes the same relaxation time. r²SCAN usually makes a gap too narrow. HSE06 gives these bands a gap of 1.21 eV.", "The bands have a gap of 0.76 eV, against a gap of 0.81 eV without spin–orbit coupling.", "Within 0.3 eV of their bottom, the conduction bands have minima at Γ (one valley).", "The undoped values hang on the gap, and the coefficient above all on the assumption that electrons and holes have the same relaxation time. At 600 K they hold only for a perfect crystal, since a real one's defects can outnumber so few carriers. At 300 K the gap is too wide for the sums to give them.", "A null Seebeck coefficient at one doping is where the Fermi level would lie over 0.5 eV beyond the gap, which wasn't calculated."]}, "run_times": {"this_property": ["r²SCAN single point, 2 runs (12 atoms): 12 s (36 k-points) and 21 s (120 k-points) on 4 vCPUs.", "r²SCAN single point with band energies, 2 runs (12 atoms, 72 k-points): 14 s (bands at 4 k-points) and 34 s (bands at 84 k-points) on 4 vCPUs (AMD EPYC).", "r²SCAN+SOC single point with band energies, 4 runs (12 atoms, 72 k-points): from 28 s (bands at 25 k-points) to 51 s (bands at 62 k-points) on 16 vCPUs (AMD EPYC), summing to 2.4 min.", "BoltzTraP2, band interpolation and Boltzmann transport (12 atoms, 14 bands, 122 irreducible k-points): 10 s on 4 vCPUs (AMD EPYC).", "BoltzTraP2, band interpolation and search for valleys (12 atoms, 14 bands, 122 irreducible k-points): 7 s on 4 vCPUs (AMD EPYC).", "Together these used 44 vCPU-minutes."]}}